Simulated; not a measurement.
{"formula": "Zn4MnTe5", "space_group": "Cm", "property": "surface energy and band edges", "of": {"face": "(0 1 0)", "termination": "Zn4MnTe5, with Zn4MnTe5 at 2.16 Å beneath it as cut"}, "method": {"name": "r²SCAN+rVV10 on a slab, with HSE06 for the band edges that are marked so", "program": "dft", "known_error": "Magnets with a gap are untested, and on ten faces of other crystals ionisation energies were on average 0.8 eV too low in r²SCAN and 0.4 eV off in HSE06, and up to 1.7 and 1.1 too low."}, "notes": ["The slab was started in the crystal's magnetic order, and no other was tried at the face.", "The moments are sizes, for each element's outermost atoms, however deep those lie. Each is within a sphere whose radius is about 0.4 of its atom's shortest bond, so a change in that bond at the face changes the value by that alone.", "The cut breaks 6.0 Zn–Te (2.64 Å) and 1.5 Mn–Te (2.70 Å) bonds per nm², for the two new faces together.", "The slab's atoms weren't shaken in DFT, so any distortion that orders the orbitals at the face may have been missed. In our tests with a U on six faces whose ions have a choice of orbitals, shaking lowered two surface energies, by 12 and 23%.", "The slab is bare and stoichiometric. A learned potential (PET-OMat) chose its cut and starting positions, from which r²SCAN+rVV10 relaxed it, with its middle held. A reconstruction may have been missed.", "The remaining notes are on the crystal's structure and ground state.", "Without a U, the gap in r²SCAN+rVV10 of a compound with moments on an open d shell can be several times too narrow.", "With spin–orbit coupling a gap in r²SCAN+rVV10 is usually too narrow, so it needn't be nearer the real one than the gap without.", "r²SCAN+rVV10 can choose the wrong magnetic order, or give one to a crystal that really has none."], "caution": "The crystal's structure or ground state is in some doubt; see the notes after the results.", "values": {"surface_energy_J_per_m2": 0.46, "ionisation_energy_eV": 5.46, "electron_affinity_eV": 3.52, "ionisation_energy_hse06_eV": 5.75, "electron_affinity_hse06_eV": 3.26, "gap_at_face_eV": 1.94, "tensile_surface_stress_averaged_over_directions_N_per_m": 0.3, "outer_atoms_move_out_from_slab_middle_A": {"Te": {"least": 0.18, "greatest": 0.3}, "Mn": -0.59, "Zn": -0.55}, "moment_within_spheres_of_topmost_atoms_μB": {"Mn": 4.39}, "their_moment_within_spheres_in_the_crystal_μB": {"Mn": 4.33}}, "structure": {"cell": {"a": 14.362, "b": 4.313, "c": 10.618, "beta": 119.38}, "sites": [["Zn", "2a", 0, 0, 0], ["Zn", "2a", 0.1998, 0, 0.7959], ["Zn", "2a", 0.403, 0, 0.6063], ["Zn", "2a", 0.6041, 0, 0.4026], ["Mn", "2a", 0.802, 0, 0.2013], ["Te", "2a", 0.0065, 0, 0.2525], ["Te", "2a", 0.1969, 0, 0.0425], ["Te", "2a", 0.4003, 0, 0.8526], ["Te", "2a", 0.6002, 0, 0.6486], ["Te", "2a", 0.8039, 0, 0.458]], "relaxed_in": "r²SCAN+rVV10", "starting_structure": "a guess, made by putting other elements into another crystal's structure, and relaxing or resizing it with learned potentials", "slab": {"atoms": 160, "thickness_A": 17.3, "surface_cell": {"a": 13.02, "b": 21.24, "gamma": 74.1}}}, "ground_state": {"method": "r²SCAN+rVV10", "program": "dft", "energy_above_hull_meV_per_atom": 11, "magnetic_order": "antiferromagnetic"}, "notes_on_the_results": {"notes": ["The values leave out spin–orbit coupling, which takes the crystal's gap from 1.94 to 1.73 eV, and can move both band edges.", "The remaining notes are on the crystal's structure and ground state.", "The ground state's band edges weren't searched for again with spin–orbit coupling, so its gap with that may be too wide."]}, "run_times": {"this_property": ["The learned potential PET-OMat, first guess at the structure, which DFT may not use (20 atoms): 7 s on 4 vCPUs (AMD EPYC).", "The learned potential PET-OMat, screening and relaxations of candidate slabs, 8 runs: from 8 s (at most 96 atoms) to 4.2 min (at most 96 atoms, 12 faces) on 16 vCPUs, summing to 11 min.", "r²SCAN+rVV10 relaxation in a fixed cell, 3 runs (100 atoms, 2 k-points, spin-polarised, cell with vacuum, 4 steps): 1.7 to 6.5 min each on 16 vCPUs, summing to 9.9 min.", "r²SCAN+rVV10 relaxation in a fixed cell, 3 runs (160 atoms, 2 k-points, spin-polarised, cell with vacuum): from 3.9 min to 6.5 min (both of those: 4 steps) on 32 vCPUs (Intel Xeon), summing to 15 min.", "r²SCAN+rVV10 single point, 28 runs (spin-polarised): from 13 s (20 atoms, 24 k-points) to 17 min (60 atoms, 35 k-points, cell with vacuum) on 16 vCPUs, summing to 2.3 h.", "r²SCAN+rVV10 single point with band energies, 2 runs (spin-polarised): 21 s (20 atoms, 18 k-points, bands at 1 k-point) and 41 min (160 atoms, 2 k-points, bands at 10 k-points, cell with vacuum) on 16 vCPUs (Intel Xeon).", "r²SCAN+rVV10 single point with band energies, 2 runs (160 atoms, spin-polarised, cell with vacuum): 30 min (3 k-points, bands at 11 k-points) and 46 min (4 k-points, bands at 14 k-points) on 32 vCPUs (Intel Xeon).", "HSE06 single point with band energies (20 atoms, 18 k-points, bands at 1 k-point, spin-polarised): 86 s on 32 vCPUs (Intel Xeon).", "HSE06 single point, 3 runs (100 atoms, spin-polarised, cell with vacuum): from 10 min (1 k-point) to 16 min (2 k-points) on 16 vCPUs, summing to 39 min.", "Together these used 114 vCPU-hours.", "These runs were for 8 cuts of its faces together."]}}